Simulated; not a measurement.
{"formula": "Hf3Co4Ge2Si2", "space_group": "Immm", "property": "magnetic moments under pressure", "method": {"name": "r²SCAN, from cells of slightly less and more volume with the shape and atoms relaxed, at 0 K", "program": "dft", "known_error": "In our tests of r²SCAN on three strongly magnetic metals, the net moment's fall with pressure was within 12% of the measured one in two of them, but three times too small in YFe₂, and in 29 crystals whose d ln m/d ln V was 1 or more, another meta-GGA found no magnetic order in half, and typically differed by a factor of two in the rest."}, "notes": ["The values leave out spin–orbit coupling.", "The remaining notes are on the crystal's structure and ground state.", "r²SCAN can give a metal moments that are too large, or that the real one lacks, and can choose the wrong order."], "structure": {"cell": {"a": 3.785, "b": 6.444, "c": 12.72}, "sites": [["Hf", "2a", 0, 0, 0], ["Hf", "4j", 0.5, 0, 0.3695], ["Co", "8l", 0, 0.3025, 0.3206], ["Ge", "4h", 0, 0.2014, 0.5], ["Si", "4i", 0, 0, 0.2164]], "relaxed_in": "r²SCAN", "starting_structure": "a calculated one from the Open Quantum Materials Database"}, "values": {"log_moment_slope_with_log_volume": 4.54, "hydrostatic_bulk_modulus_GPa": 179}, "ground_state": {"method": "r²SCAN", "program": "dft", "energy_above_hull_meV_per_atom": 0, "magnetic_order": "ferromagnetic"}, "notes_on_the_results": {"notes": ["With 2% less and more volume (steps of 0.02 in ln V), and the shape and atoms relaxed, in the same magnetic order, the pressure changes by +3.76 and −3.38 GPa, which is a bulk modulus of 179 GPa. Each 1% of volume changes a by 0.38%, b by 0.28% and c by 0.33%.", "The integral of the spin density's size, which is 0.29 μB per atom, changes by −8.44% when squeezed and by +9.73% when stretched, so d ln m/d ln V is 4.54. The net moment changes by −0.129 and +0.164 μB per formula unit."]}, "run_times": {"this_property": ["r²SCAN relaxation in a fixed cell, 6 runs (11 atoms, 648 k-points, spin-polarised): from 27 s (2 steps) to 50 s (4 steps) on 16 vCPUs, summing to 4.1 min."]}}